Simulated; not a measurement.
{"formula": "CoNi", "space_group": "Pmma", "property": "magnetic ground state among collinear orders", "method": {"name": "r²SCAN", "program": "dft", "known_error": "On metals of V to Ni other than oxides and halides in our tests, it told rightly whether a magnet has a net moment or is an antiferromagnet in 82 of 96, made strong magnets' net moments 14% too large on average, and gave moments to 13 of 22 that have no magnetic order. Its competing phases and elements may have used one too. Put on one zero, their energies agreed within 0.13 meV per atom in nine of ten, but about one magnetic run in fifty ended in another state."}, "notes": ["The moments are spins alone, and a site's is that within a sphere whose radius is about 0.4 of its atom's shortest bond.", "Moments that are too large can reverse the polarisation's sign, as they do in iron.", "In our tests r²SCAN made most magnetic metals' net moments too large, a few by over half. A weak moment can be several times too large, and even a large one may not be real."], "caution": "Some of these results are doubtful; see the notes after them.", "structure": {"cell": {"a": 4.007, "b": 2.437, "c": 4.353}, "sites": [["Co", "2e", 0.25, 0, 0.1585], ["Ni", "2f", 0.25, 0.5, 0.6584]], "relaxed_in": "r²SCAN", "starting_structure": "a calculated one from the Alexandria database"}, "values": {"magnetic_order": "ferromagnetic", "kind_of_order_is_decided_in_this_method": true, "net_moment_μB_per_formula_unit": 2.64, "magnetisation_T": 1.45, "site_moments_μB": {"Co": 2.04, "Ni": 0.8}, "spin_polarisation_at_fermi_level_percent": -52, "list_of_orders": [{"order": "parallel spins", "energy_meV_per_magnetic_atom": 0}, {"order": "spins opposed in half of the Ni–Ni pairs at 2.43 Å, none of the Co–Co pairs at 2.43 Å and 1/4 of the Co–Ni pairs at 2.49 Å (0.5 μB on Ni)", "energy_meV_per_magnetic_atom": 106}, {"order": "spins opposed in 1/4 of the Ni–Ni pairs at 2.43 Å, 1/4 of the Co–Co pairs at 2.43 Å and 1/4 of the Co–Ni pairs at 2.49 Å (0.6 μB on Ni)", "energy_meV_per_magnetic_atom": 153}]}, "measured": ["Measured on NiCo (Fm-3m): ordered moment 1.8 μB (for Co, neutron diffraction).", "Measured on NiCo (Fm-3m): ordered moment 0.6 μB (for Ni, neutron diffraction).", "Measured on CoNi (alloy, Fm-3m): ordered moment 1.8 μB (for Co, neutron diffuse scattering).", "Measured on Co0.5Ni0.5 (alloy, fcc, Fm-3m): saturation moment per atom 1.173 μB (298 K).", "Measured on Co0.5Ni0.5 (alloy, Fm-3m): saturation moment per atom 1.14 μB.", "Measured on NiCo (Fm-3m): saturation moment per atom 1.2 μB (extrapolated to 0 K and infinite field, magnetic induction)."], "ground_state": {"method": "r²SCAN", "program": "dft", "energy_above_hull_meV_per_atom": 0}, "notes_on_the_results": {"notes": ["By their coarse meshes of k-points, the list's energies can be several meV off.", "The polarisation is averaged over about 0.1 eV, and is negative since it favours the minority spin.", "This is the lowest state found from 23 collinear starts. The list's distances and energies, per Co or Ni atom, are from rougher runs with fewer k-points, on the structure relaxed from parallel spins. With the two compared states relaxed and with the full k-points, the best other state lies 102 meV per Co or Ni atom higher. The list leaves out further states, from +177 up."]}}